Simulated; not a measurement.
{"formula": "YFeO3", "space_group": "R-3c", "property": "band gap", "method": {"name": "HSE06, without phonons or spin–orbit coupling", "program": "dft", "known_error": "In our tests on 44 magnetic insulators of 3d metals, HSE06 missed the measured gap, mostly an edge of absorption, by 0.7 eV on average, and was usually too wide."}, "notes": ["Excitations within a partly filled d shell can absorb light far below this gap.", "Coordinates of k are in the reciprocal axes of the conventional cell.", "The remaining notes are on the crystal's structure and ground state.", "r²SCAN+U can choose the wrong magnetic order, or give one to a crystal that really has none."], "values": {"band_gap_eV": 3.72, "gap_type": "direct", "valence_top_at": "zone-boundary point k = (0.5, 0, 0.5)", "conduction_bottom_at": "zone-boundary point k = (0.5, 0, 0.5)", "least_direct_gap_eV": 3.72, "sizes_of_the_largest_moments_within_atomic_spheres_μB": {"Fe": 3.98}}, "measured": ["Measured on YFeO3 (Pnma): band gap 2.6 eV.", "Measured on YFeO3 (Pnma): band gap 2.58 eV."], "structure": {"cell": {"a": 5.487, "c": 13.034}, "sites": [["Y", "6a", 0, 0, 0.25], ["Fe", "6b", 0, 0, 0], ["O", "18e", 0.4024, 0, 0.25]], "relaxed_in": "r²SCAN+U (U = 2.5 eV on Fe)", "starting_structure": "a calculated one from the Open Quantum Materials Database"}, "ground_state": {"method": "r²SCAN+U", "program": "dft", "energy_above_hull_meV_per_atom": 74, "band_gap_eV": 2.74, "magnetic_order": "antiferromagnetic"}, "notes_on_the_results": {"notes": ["The conduction bands are as low at Γ, to within 0.01 eV.", "The remaining notes are on the crystal's structure and ground state.", "The crystal lies 74 meV per atom above another structure of this formula, a measured one (COD 2101386) in space group Pnma."]}, "run_times": {"this_property": ["HSE06 single point (10 atoms, 4×4×4 k-mesh, spin-polarised): 16 s on 16 vCPUs (Intel Xeon)."]}}